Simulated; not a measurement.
{"material": "amorphous In₁₇Sb₁₂Te₆₃Se₈", "nominal_atomic_percent": {"In": 17.0, "Sb": 12.0, "Se": 8.0, "Te": 63.0}, "how_its_cells_were_made": "A learned potential (a NEP) cooled 6 melts of about 100 atoms (starting temperature 1200 K) at 0.7 K/ps, under 0.3 GPa, and another, PET-MAD, annealed them. VASP, in r²SCAN+rVV10 without spin, then relaxed each glass's atoms and volume at 0 K. The melts were cooled under a load, which was chosen to bring six trial glasses near their measured densities. So fast a quench leaves more disorder than a real glass has, and the composition may really crystallise or unmix.", "cell": "Number 5 of 6. One cell's values scatter about the glass's.", "atoms_in_the_cell": {"In": 16, "Sb": 12, "Se": 8, "Te": 62}, "structure": {"method": "A learned potential's quench, last relaxed in r²SCAN+rVV10 by our DFT code.", "cubic_cell_side_angstrom": 15.051, "positions_angstrom": {"In": [[6.67, 13.89, 4.3], [8.26, 1.47, 6.83], [14.06, 10.96, 7.58], [1.84, 3.35, 11.83], [4.31, 1.95, 3.52], [3.41, 11.64, 13.04], [6.71, 6.09, 13.76], [3.07, 13.04, 5.74], [14.92, 4.51, 15.0], [3.45, 13.71, 9.42], [0.84, 4.62, 4.11], [10.19, 13.07, 7.37], [14.64, 14.94, 13.17], [13.11, 6.6, 6.77], [11.12, 13.64, 14.82], [7.59, 2.84, 10.62]], "Sb": [[3.97, 12.73, 1.87], [3.08, 9.86, 8.88], [14.5, 10.69, 11.88], [1.71, 6.1, 8.07], [2.77, 7.11, 12.12], [13.32, 8.68, 15.05], [10.53, 0.06, 3.23], [4.72, 6.15, 3.41], [12.0, 2.38, 12.65], [4.88, 0.22, 13.39], [7.37, 12.14, 0.04], [8.27, 3.9, 2.88]], "Se": [[7.86, 1.65, 4.25], [2.09, 11.94, 10.77], [11.9, 14.8, 12.57], [5.46, 14.86, 1.93], [0.34, 5.38, 12.65], [1.81, 4.57, 1.65], [7.77, 13.96, 6.98], [4.99, 11.75, 4.08]], "Te": [[5.75, 3.63, 1.69], [10.42, 10.58, 5.75], [14.43, 2.98, 6.98], [10.88, 2.29, 7.31], [13.48, 12.6, 9.86], [3.45, 4.26, 5.26], [1.25, 14.39, 7.7], [4.99, 12.01, 7.84], [7.28, 5.93, 4.68], [8.98, 0.39, 0.56], [1.77, 9.49, 13.98], [12.12, 14.64, 6.03], [13.3, 8.54, 3.31], [4.37, 8.53, 5.05], [13.72, 4.88, 8.95], [1.77, 1.45, 2.29], [0.18, 1.32, 10.86], [6.92, 6.86, 10.97], [10.7, 11.87, 9.86], [6.11, 12.45, 12.54], [7.75, 10.58, 9.38], [5.95, 9.66, 14.99], [4.14, 6.52, 14.61], [9.05, 8.71, 10.93], [11.04, 0.94, 9.8], [4.92, 8.91, 11.28], [12.47, 5.96, 0.59], [8.46, 0.23, 10.51], [4.33, 7.43, 7.56], [4.72, 0.42, 5.85], [8.25, 5.41, 7.64], [11.33, 9.79, 1.61], [9.76, 2.94, 14.4], [9.09, 12.63, 3.37], [4.6, 0.87, 10.61], [9.83, 11.26, 14.07], [13.68, 1.97, 15.01], [11.0, 5.62, 13.28], [11.26, 6.11, 4.69], [1.55, 10.53, 6.49], [13.21, 12.13, 5.16], [0.49, 7.1, 5.4], [7.93, 9.58, 6.8], [6.65, 3.2, 13.34], [1.61, 13.77, 3.18], [3.61, 4.95, 10.28], [11.5, 3.4, 4.25], [11.98, 9.0, 7.82], [9.45, 4.94, 10.27], [6.42, 3.35, 8.0], [3.71, 2.87, 13.96], [8.71, 6.78, 0.52], [2.43, 14.1, 14.16], [12.39, 8.83, 12.36], [0.18, 10.58, 2.82], [1.97, 1.99, 7.25], [14.18, 2.42, 3.62], [2.3, 9.29, 1.7], [0.65, 8.18, 9.67], [6.97, 8.35, 2.14], [14.16, 12.3, 14.2], [12.75, 13.89, 2.01]]}}, "density": {"method": "The volume that VASP's r²SCAN+rVV10 gave after the learned potential's quench.", "known_error": "It was about 4% under the measured density in 32 chalcogenide glasses and films.", "g_per_cm3": 5.77}, "thermal_conductivity": {"method": "Calculated by the harmonic theory of Allen and Feldman, in r²SCAN+rVV10 without spin, by our plane-wave PAW DFT code. That relaxed the cell's atoms again at its volume, to 0.003 eV/Å, and found its force constants by perturbation theory, at 300 eV and Γ. They were interpolated to 4×4×4 wavevectors, with the long-ranged forces of the Born charges. A mode's diffusivity sums its couplings to the others by the heat flux, and we gave that sum's delta function a Gaussian's standard deviation of 0.28 meV, which is four spacings of the lower half of the modes. The modes have Bose–Einstein statistics, and the structure is frozen at every temperature. Anharmonicity, the long free paths of sound waves, any electrons' heat and a film's interfaces are left out.", "known_error": "It usually reads low, and it failed its check on changes. For about 35 chalcogenide glasses and films at room temperature, it gave a median of about 0.75 of the measured value, and 0.6 to 1.15 for eight in ten. Most bulk selenides read about 0.7, as did Ge₂Sb₂Te₅, the best-measured film, while one laboratory's films and two Te-rich glasses mostly read high. It followed the changes among bulk Ge–Ga–Se glasses, but among like tellurides it did worse than assuming none. Other temperatures are unchecked, and many such glasses soften or crystallise below 600 K.", "at_300_k_w_per_m_k": 0.145, "along_x_y_and_z_at_300_k_w_per_m_k": [0.138, 0.148, 0.147], "by_temperature_w_per_m_k": {"100 K": 0.135, "150 K": 0.141, "200 K": 0.143, "250 K": 0.144, "300 K": 0.145, "400 K": 0.145, "500 K": 0.145, "600 K": 0.146}}, "dielectric_response": {"method": "Perturbation theory in r²SCAN+rVV10 by our DFT code, on one shifted k-point, with the ions' part from the harmonic modes at Γ. One soft mode can dominate that part in a cell.", "known_error": "These weren't checked against measurements, and defect levels in a quenched cell's gap can inflate them. In 99 chalcogenide cells the electronic constant was a median 6% above that of a method in VASP, and the static one 9%. In this cell, the program warned that the k-points may be too few for this response.", "electronic_dielectric_constant": 16.1, "static_dielectric_constant": 38.8, "mean_born_charges_e": {"In": 3.13, "Sb": 3.49, "Se": -2.84, "Te": -1.12}}, "run_times": ["r²SCAN+rVV10 relaxation, perturbation theory with a field and Allen–Feldman sums in our DFT code (98 atoms): 2,927 s on 16 vCPUs (AMD EPYC)."]}